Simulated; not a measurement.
{"formula": "MnI2·2H2O", "space_group": "C2/m", "property": "effective masses", "method": {"name": "r²SCAN+U+rVV10 without spin–orbit coupling or phonons, as the bare bands' conductivity masses, averaged over each edge's carriers at 300 K", "program": "The DFT code and BoltzTraP2 26.3.1", "known_error": "We have no test on magnets, whose masses depend strongly on the functional and the U."}, "notes": ["A carrier's mass is the harmonic mean over directions.", "The distance to the next band is the least at one k-point, among the states within 0.1 eV of the edge.", "Spin–orbit coupling on its heavy atoms can change the masses markedly.", "The moments are held in their order, which a real crystal may have lost at 300 K. Another order, even of nearly the same energy, can halve or double a heavy mass.", "Values are capped at 50 mₑ. A heavier mass is only rough, and the interpolation's noise can make it far too light.", "These masses can depend strongly on the U, and with the same U two codes differed by a quarter in one of our tests. Real carriers in such a crystal may hop as small polarons, which are left out.", "The remaining notes are on the crystal's structure and ground state.", "In our tests on oxides of divalent Mn or Ni, the gap in r²SCAN with a U was mostly too narrow, by up to 1.8 eV.", "r²SCAN+U+rVV10 can choose the wrong magnetic order, or give one to a crystal that really has none."], "structure": {"cell": {"a": 8.277, "b": 9.187, "c": 4.163, "beta": 98.49}, "sites": [["Mn", "2a", 0, 0, 0], ["O", "4g", 0, 0.2302, 0], ["H", "8j", 0.0741, 0.293, 0.1414], ["I", "4i", 0.2522, 0, 0.5614]], "relaxed_in": "r²SCAN+U+rVV10 (U = 1.7 eV on Mn)", "starting_structure": "a calculated one, made by putting other elements into a structure from the Materials Project or the Crystallography Open Database and relaxing it with the learned potential PET-OMat"}, "values": {"electron_mass_mₑ": 2.1, "electron_masses_by_direction_mₑ": {"normal to the ab plane": 0.89, "along a": 4.8, "along b": 7.9}, "electron_density_of_states_mass_mₑ": 2.7, "effective_density_of_conduction_states_at_300_K_per_cm3": 1.1e+20, "distance_to_the_next_conduction_band_of_its_spin_eV": 0.11, "hole_mass_mₑ": 1.3, "hole_masses_by_direction_mₑ": {"at 18° from c": 0.59, "at 18° from the normal to the bc plane": 1.5, "along b": "over 50"}, "hole_density_of_states_mass_mₑ": 3.6, "effective_density_of_valence_states_at_300_K_per_cm3": 1.7e+20, "distance_to_the_next_valence_band_of_its_spin_eV": 0.53}, "ground_state": {"method": "r²SCAN+U+rVV10", "program": "dft", "energy_above_hull_meV_per_atom": 0, "magnetic_order": "antiferromagnetic"}, "notes_on_the_results": {"notes": ["Holes: 0.59 mₑ at 18° from c, 1.50 at 18° from the normal to the bc plane and 300 along b, with a harmonic mean of 1.27. Their density-of-states mass, with all bands and valleys, is 3.60 mₑ. At the edge's own wavevector, the next band of its spin lies 0.65 eV lower. Among the states within 0.1 eV of the edge, that vertical distance falls to about 0.53 eV.", "The magnetic cell is twice as large as the crystal's primitive cell. That folds the bands, so the next band can be the same one, brought from another wavevector."]}, "run_times": {"this_property": ["r²SCAN+U+rVV10 single point with band energies, 6 runs (18 atoms, 128 k-points, spin-polarised): from 9 s (bands at 1 k-point) to 44 s (bands at 320 k-points) on 16 vCPUs (AMD EPYC), summing to 2.4 min.", "BoltzTraP2, band interpolation and Boltzmann transport (18 atoms, 8 bands, 570 irreducible k-points): 8 s on 4 vCPUs (AMD EPYC).", "Together these used 38 vCPU-minutes."]}}